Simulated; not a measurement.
{"formula": "Sc4ZrZn5", "space_group": "P4/mmm", "property": "relaxed structure and formation energy", "method": {"name": "r²SCAN", "program": "dft", "known_error": "On alloys and other crystals with few anions or none in our tests, it missed measured formation enthalpies by 0.05 eV per atom and volumes by 1.5% on average. Its competing phases and elements may have used any of our builds. Put on one zero, their energies agreed within 0.13 meV per atom in nine of ten, but about one magnetic run in fifty ended in another state."}, "notes": ["A learned potential took the relaxation's first steps, and DFT finished it. No distortion of lower symmetry was looked for, except any that an order of spins or orbitals brings, so the crystal may be unstable against one.", "The hull is built from a list of measured and predicted phases of these elements, in the same method. Most of those were relaxed by a learned potential and then loosely by DFT, which in a few left the potential's cell as it was.", "In our tests the cohesive energies of 22 transition metals missed by 0.4 eV per atom on average, and a compound carries its elements' errors in proportion.", "The states at the Fermi level are averaged over about 0.1 eV.", "A label such as Sc1 counts that element's sites, in the structure's order.", "The formation energy is relative to hcp Sc (ferromagnetic in r²SCAN, unlike the real metal; the moments lower that metal by about 40 meV per Sc atom), ω-Zr (lower in r²SCAN than its usual form) and hcp Zn.", "Our list of phases has no other structure of this formula, so none was compared."], "caution": "Some of these results are doubtful; see the notes after them.", "structure": {"cell": {"a": 3.321, "c": 16.719}, "sites": [["Sc", "2g", 0, 0, 0.1996], ["Sc", "2g", 0, 0, 0.4], ["Zr", "1a", 0, 0, 0], ["Zn", "1d", 0.5, 0.5, 0.5], ["Zn", "2h", 0.5, 0.5, 0.1015], ["Zn", "2h", 0.5, 0.5, 0.2989]], "relaxed_in": "r²SCAN", "before_relaxation": {"source": "a calculated one from the Alexandria database", "space_group": "P4/mmm", "cell": {"a": 3.341, "c": 16.802}, "sites": [["Sc", "2g", 0, 0, 0.1997], ["Sc", "2g", 0, 0, 0.3999], ["Zr", "1a", 0, 0, 0], ["Zn", "1d", 0.5, 0.5, 0.5], ["Zn", "2h", 0.5, 0.5, 0.1016], ["Zn", "2h", 0.5, 0.5, 0.2991]]}}, "values": {"formation_energy_eV_per_atom": -0.386, "energy_above_hull_meV_per_atom": 5, "cohesive_energy_eV_per_atom": 3.3, "band_gap_eV": 0.0, "states_at_fermi_level_per_eV_per_atom": 0.68, "unenhanced_sommerfeld_coefficient_mJ_per_K2_per_mol_of_atoms": 1.59, "density_g_per_cm3": 5.38, "volume_Å3_per_atom": 18.44, "magnetic_order": "antiferromagnetic", "kind_of_order_is_decided_in_this_method": false, "net_moment_μB_per_formula_unit": 0.0, "dimensions_of_bonding": 3, "is_polar": false, "nearest_neighbours_Å": {"Sc–Zn": 2.86, "Zr–Zn": 2.9}, "neighbours": {"Sc1": "8 Zn (4 at 2.86 and 4 at 2.88 Å), 5 Sc (4 at 3.32 and 1 at 3.35 Å) and 1 Zr at 3.34 Å", "Sc2": "8 Zn (4 at 2.88 and 4 at 2.89 Å) and 6 Sc (4 at 3.32 and 2 at 3.35 Å)", "Zr": "8 Zn at 2.90 Å, 4 Zr at 3.32 Å and 2 Sc at 3.34 Å", "Zn1": "8 Sc at 2.88 Å and 6 Zn (4 at 3.32 and 2 at 3.36 Å)", "Zn2": "4 Sc at 2.86 Å, 4 Zr at 2.90 Å and 6 Zn (1 at 3.30, 4 at 3.32 and 1 at 3.39 Å)", "Zn3": "8 Sc (4 at 2.88 and 4 at 2.89 Å) and 6 Zn (1 at 3.30, 4 at 3.32 and 1 at 3.36 Å)"}, "lowest_mixture_of_other_formulas": [{"formula": "ScZn", "space_group": "Pm-3m", "share_of_atoms": 0.8, "formation_energy_eV_per_atom": -0.407, "structure_is_from": "the Materials Project"}, {"formula": "ZrZn", "space_group": "Pm-3m", "share_of_atoms": 0.2, "formation_energy_eV_per_atom": -0.322, "structure_is_from": "the Materials Project"}], "energy_above_that_mixture_meV_per_atom": 5}, "notes_on_the_results": {"notes": ["The relaxed crystal is itself among the listed phases, one from Alexandria.", "The magnetic order is undecided, since the lowest states are too close to rank with confidence. DFT often gives a metal weak moments that the real one lacks, so this one's may not be real."]}, "run_times": {"relaxation_and_ground_state": ["The learned potential PET-MAD, first guess at the structure, which DFT may not use (10 atoms): 14 s on 4 vCPUs (AMD EPYC).", "r²SCAN single point, 3 runs (10 atoms): from 8 s (256 k-points, light settings) to 23 s (256 k-points, spin-polarised, light settings) on 4 vCPUs (AMD EPYC), summing to 51 s.", "r²SCAN single point, 7 runs (spin-polarised): from 13 s to 52 s (both of those: 20 atoms, 128 k-points, light settings) on 16 vCPUs (AMD EPYC), summing to 2.7 min.", "r²SCAN relaxation (10 atoms, 256 k-points, spin-polarised, 4 steps): 17 s on 16 vCPUs (AMD EPYC).", "r²SCAN single point with band energies (20 atoms, 242 k-points, bands at 108 k-points, spin-polarised): 52 s on 16 vCPUs (AMD EPYC).", "Together these used 66 vCPU-minutes."]}}